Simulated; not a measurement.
{"formula": "TaVP4", "space_group": "Cm", "property": "orbital make-up of the electronic states", "method": {"name": "r²SCAN, with Löwdin's projections of the states", "program": "our DFT code", "known_error": "In our tests on 61 crystals, our DFT code and VASP agreed within 0.05 eV on a centre and 1 point on a share nine times in ten, but another choice of orbitals often changes a share by 10 to 60% of itself, and typically moves a centre by 0.1 eV, or by 0.3 for an early metal's d and 0.7 for a metal's p."}, "notes": ["Our DFT code projects the states on free atoms' orbitals, made orthogonal by Löwdin's method, and our own script averages over energy, so counts and shares are approximate.", "A shell's centre is the mean energy of the middle 80% of its filled states, over all its element's atoms, and its marks are the means around their 10% and 90% points. Its count includes its share of the bonds, so a formally empty shell has one too.", "Energies are from the Fermi level, and states are counted down to −17 eV. A shell may have gaps between its marks, so its centre is a mean and needn't be a level. Weight in a distant band can pull a mark far out, and the centre too.", "Densities of states are of both spins, and are converged to about 5%, except beside narrow peaks and in dips. Those at the Fermi level are averaged over about 0.1 eV, so beside a steep edge they take in its tail.", "The rest of the states lies in shells that aren't named, such as most elements' outer s, or in no orbital, as between the atoms. Most metals' empty p shells aren't projected on, so their neighbours' counts and shares take in part of that weight.", "These states are calculated without spin–orbit coupling, which would split Ta 5d."], "structure": {"cell": {"a": 8.641, "b": 3.205, "c": 7.362, "beta": 119.24}, "sites": [["Ta", "2a", 0, 0, 0], ["V", "2a", 0.3162, 0, 0.3992], ["P", "2a", 0.0138, 0, 0.6598], ["P", "2a", 0.2891, 0, 0.7146], ["P", "2a", 0.5641, 0, 0.307], ["P", "2a", 0.7625, 0, 0.1128]], "relaxed_in": "r²SCAN", "starting_structure": "a calculated one from the Open Quantum Materials Database"}, "values": {"filled_shells": {"Ta 5d": {"electrons_per_atom": 4.1, "centre_eV": -3.34, "lower_mark_eV": -9.2, "upper_mark_eV": -1.0}, "V 3d": {"electrons_per_atom": 4.0, "centre_eV": -2.24, "lower_mark_eV": -6.3, "upper_mark_eV": -0.7}, "P 3p": {"electrons_per_atom": 3.5, "centre_eV": -3.83, "lower_mark_eV": -8.4, "upper_mark_eV": -1.3}}, "states_at_the_fermi_level_per_eV_per_atom": 0.055, "mean_states_per_eV_per_atom_in_ranges_from_the_fermi_level": {"−1.5 to 0 eV": 0.44, "−0.3 to 0 eV": 0.12, "0 to 0.3 eV": 0.054, "0 to 1.5 eV": 0.37}, "shares_at_the_fermi_level_percent": {"V 3d": 41, "P 3p": 32, "Ta 5d": 23, "the rest": 3}, "states_at_the_fermi_level_per_eV_per_atom_of_its_element": {"Ta 5d": 0.075, "V 3d": 0.14, "P 3p": 0.027}}, "ground_state": {"method": "r²SCAN", "program": "our DFT code", "energy_above_hull_meV_per_atom": 23, "magnetic_order": "none"}, "notes_on_the_results": {"notes": ["Within 1.5 eV of the Fermi level the density of states, per eV and atom and averaged over about 0.1 eV, is highest (0.73) at −1.25 eV. Within 1.5 eV of the Fermi level it is lowest (0.040) at +0.10 eV."]}, "run_times": {"this_property": ["Our DFT code, r²SCAN single point with density of states (6 atoms, 12×12×12 k-mesh, 23×23×23 k-mesh for the density of states): 78 s on 16 vCPUs (AMD EPYC)."]}}